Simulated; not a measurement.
{"formula": "MgRuO4", "space_group": "P2/c", "property": "dielectric response", "method": {"name": "PBEsol+U (U = 3.5 eV on Ru) perturbation theory, at 0 K, in its magnetic order", "program": "dft", "known_error": "In our tests of PBEsol on magnetic insulators, nearly all with a U, the electronic permittivity was typically 17% above the measured one (17 crystals, whose mean errors ran from 5 to 40%), and the static one typically 15% off, mostly too high, and at worst by about 43% (19, many measured at room temperature), but no tested crystal had a moment on a 4d or 5d metal."}, "notes": ["The indices and the reflectance, at normal incidence, hold well below the gap and above the vibrations, and the polarisability is by Clausius and Mossotti's relation. A single permittivity is a mean over directions, and the single index and the reflectance follow from the mean electronic permittivity. The principal indices are listed lowest first, and the birefringence is their spread.", "Tensors have x along a and y in the plane of a and b, and a Born tensor is that of the atom at its site's listed position, with a row for each direction of the field. An element's sites are numbered in the structure's order.", "The listed frequencies are harmonic, at Γ and transverse, with each degenerate set given once. Stability away from Γ wasn't calculated.", "The remaining notes are on the crystal's structure and ground state.", "r²SCAN can choose the wrong magnetic order, or give one to a crystal that really has none."], "caution": "Some of these results are doubtful; see the notes after them.", "values": {"static_permittivity": 25.5, "electronic_permittivity": 13.9, "ionic_permittivity": 11.5, "refractive_index": 3.73, "principal_refractive_indices": [3.433, 3.543, 4.183], "birefringence": 0.75, "reflectance_below_the_gap": 0.334, "electronic_polarisability_Å3_per_formula_unit": 12.4, "static_permittivity_tensor": [[19.5, 0, 4.1], [0, 19.7, 0], [4.1, 0, 37.1]], "electronic_permittivity_tensor": [[12.1, 0, 1.3], [0, 12.5, 0], [1.3, 0, 17.2]], "born_charges_e": [{"site": "Mg", "mean": 2.84, "tensor": [[3.44, 0, 0.21], [0, 2.83, 0], [0.1, 0, 2.24]]}, {"site": "Ru", "mean": 5.17, "tensor": [[3.58, 0, 0.69], [0, 4.18, 0], [-0.19, 0, 7.75]]}, {"site": "O1", "mean": -1.61, "tensor": [[-1.99, -0.82, -0.66], [-1.02, -1.65, -0.68], [-0.23, 0.28, -1.2]]}, {"site": "O2", "mean": -2.39, "tensor": [[-1.52, -0.56, 0.2], [-0.47, -1.85, -0.92], [0.27, -1.39, -3.8]]}], "infrared_active_frequencies_cm-1": [187, 258, 273, 285, 313, 325, 341, 359, 429, 487, 535, 557, 594, 714, 723], "permittivity_that_each_adds": [0.25, 3.36, 1.33, 0.78, 0.02, 1.71, 0.26, 1.37, 0.06, 0.54, 0.75, 0.26, 0.35, 0.12, 0.36], "other_optical_frequencies_cm-1": [120, 196, 204, 231, 260, 272, 281, 310, 362, 381, 397, 419, 480, 511, 608, 619, 746, 797], "highest_polar_longitudinal_frequency_cm-1": 760}, "structure": {"cell": {"a": 4.637, "b": 5.502, "c": 5.048, "beta": 92.88}, "sites": [["Mg", "2e", 0, 0.1655, 0.25], ["Ru", "2f", 0.5, 0.6623, 0.25], ["O", "4g", 0.236, 0.1328, 0.6066], ["O", "4g", 0.2881, 0.3834, 0.0701]], "relaxed_in": "r²SCAN", "starting_structure": "a calculated one from the Open Quantum Materials Database"}, "ground_state": {"method": "r²SCAN", "program": "dft", "energy_above_hull_meV_per_atom": 43, "magnetic_order": "antiferromagnetic"}, "notes_on_the_results": {"notes": ["In r²SCAN the gap is under 0.3 eV, so the crystal was relaxed again in PBEsol+U, with a U of 3.5 eV on Ru. These results are for that crystal, and the structure that is given is the one from which it began. The new cell is 0.1% smaller, and its gap on the k-mesh is 0.29 eV.", "The least direct gap is only 0.31 eV in PBEsol+U, whose gaps are usually too narrow, so the electronic permittivity and the figures that follow from it may be too large. In our tests r²SCAN's ε∞ was 7% above measurement in GaAs, but 29% in Cu₂O, whose band edge has d states.", "Of the 11.5 that the ions add to the mean permittivity, 3.36 comes from the vibration at 258 cm⁻¹ (kinetic energy 56% O, 29% Ru and 15% Mg), 1.71 from that at 325 cm⁻¹ (59% Mg, 27% O and 14% Ru) and 1.37 from that at 359 cm⁻¹ (53% Mg and 43% O). The lowest vibration that adds 0.1 or more is at 187 cm⁻¹ (69% O and 25% Mg), and adds 0.25. The polar vibrations' mean frequency, weighted by what each adds and taken over inverse squares, is 307 cm⁻¹.", "The lowest optical vibration's kinetic energy is 53% Ru and 44% O, and the highest one's 95% O.", "With so narrow a gap the electronic permittivity can be far off.", "The structure's symmetry forbids piezoelectricity.", "A separate calculation in HSE06, on the structure that is given, gave a mean electronic permittivity of 6.53. HSE06 was usually the nearer to measurement in our tests on magnets, so this record's electronic permittivity and indices may be too high by more than its known error says. But with so narrow a gap HSE06's can be far off too.", "The remaining notes are on the crystal's structure and ground state.", "In its magnetic order, a distortion shifts atoms by up to 0.07 Å, which is averaged out in the structure that is given.", "Without a U, the gap in r²SCAN of a compound with moments on an open d shell can be several times too narrow.", "The ground state leaves out spin–orbit coupling, which is strong on Ru, and can change or remove the moments, and with them the order and any gap."]}, "run_times": {"this_property": ["PBEsol+U single point, 8 runs (48 atoms, spin-polarised): from 11 s (24 k-points) to 42 s (105 k-points) on 16 vCPUs (AMD EPYC), summing to 2.7 min.", "PBEsol+U search for the lowest filling of the orbitals (48 atoms, 9 k-points, spin-polarised, light settings): 56 s on 4 vCPUs (AMD EPYC).", "PBEsol+U relaxation (48 atoms, 40 k-points, spin-polarised, 10 steps): 53 s on 16 vCPUs (AMD EPYC).", "PBEsol+U single point with band energies, 3 runs (48 atoms, 105 k-points, spin-polarised): from 35 s (bands at 9 k-points) to 92 s (bands at 102 k-points) on 16 vCPUs (AMD EPYC), summing to 2.9 min.", "PBEsol+U DFPT Γ-point phonons, permittivity and Born charges with their ground state (48 atoms, 105 k-points, 288-point k-mesh for the field's response in a reduced basis, spin-polarised): 3.6 h on 32 vCPUs (AMD EPYC).", "Together these used 118 vCPU-hours."]}}